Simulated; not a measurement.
{"formula": "Nd7VO4Se8", "space_group": "Pbam", "property": "electric field gradients and quadrupole couplings", "method": {"name": "r²SCAN", "program": "our DFT code", "known_error": "In our tests on 74 crystals, none a known magnet or with a U, 83 quadrupole couplings lay typically 10% from the measured ones, but small ones can be far off, and in four salts with nearly degenerate d orbitals Fe's Mössbauer splittings were mostly 1.6 to 3 times too large."}, "notes": ["The gradients are for atoms at rest. Vzz is the tensor's principal value of largest size. A coupling is the size of eQVzz/h, for the isotope's tabulated quadrupole moment Q (Stone, IAEA, INDC(NDS)-0833, 2021). A site's number counts its element's sites in the structure's order.", "The gradients are those of the magnetic state, whose order, uneven filling of the orbitals or slight distortion can give a site a gradient or an asymmetry that the structure's symmetry forbids. Where it makes a site's atoms differ, the largest is given. An NQR line leaves out the hyperfine field of that order, which would split it.", "Any hyperfine field from the 4f moments of Nd is left out.", "The remaining notes are on the crystal's structure and ground state.", "Nd is calculated as trivalent, with its 4f electrons held in the core, so their moment and levels are left out. Its PAW file is pslibrary's, regenerated with an added f projector that was set by agreement with VASP.", "r²SCAN can choose the wrong magnetic order, or give one to a crystal that really has none."], "caution": "Some of these results are doubtful; see the notes after them.", "values": {"sites": {"Nd1": {"Vzz_1e21_V_per_m2": null}, "Nd2": {"Vzz_1e21_V_per_m2": null}, "Nd3": {"Vzz_1e21_V_per_m2": null}, "Nd4": {"Vzz_1e21_V_per_m2": null}, "V": {"Vzz_1e21_V_per_m2": 10.9, "asymmetry": 0.48, "Vzz_axis": "at 89° to its shortest bond (to O)", "isotope": "51V", "quadrupole_coupling_size_MHz": 13.6, "highest_NQR_line_MHz": 2.85}, "O1": {"Vzz_1e21_V_per_m2": -2.17, "asymmetry": 0.38, "isotope": "17O", "quadrupole_coupling_size_MHz": 1.34, "highest_NQR_line_MHz": 0.392}, "O2": {"Vzz_1e21_V_per_m2": 0.76, "asymmetry": 0.4, "isotope": "17O", "quadrupole_coupling_size_MHz": 0.469, "highest_NQR_line_MHz": 0.137}, "Se1": {"Vzz_1e21_V_per_m2": -4.07, "asymmetry": 0.28}, "Se2": {"Vzz_1e21_V_per_m2": 4.01, "asymmetry": 0.83}, "Se3": {"Vzz_1e21_V_per_m2": -6.27, "asymmetry": 0.89}, "Se4": {"Vzz_1e21_V_per_m2": -1.23, "asymmetry": 0.14}}}, "structure": {"cell": {"a": 14.449, "b": 15.727, "c": 4.035}, "sites": [["Nd", "2a", 0, 0, 0], ["Nd", "4g", 0.2098, 0.3822, 0], ["Nd", "4h", 0.0066, 0.3117, 0.5], ["Nd", "4h", 0.2194, 0.1635, 0.5], ["V", "2c", 0, 0.5, 0], ["O", "4g", 0.0446, 0.3836, 0], ["O", "4h", 0.1722, 0.3121, 0.5], ["Se", "4g", 0.0696, 0.1731, 0], ["Se", "4g", 0.1566, 0.7351, 0], ["Se", "4h", 0.1176, 0.531, 0.5], ["Se", "4h", 0.1455, 0.9719, 0.5]], "relaxed_in": "r²SCAN", "starting_structure": "a measured one from the Crystallography Open Database"}, "ground_state": {"method": "r²SCAN", "program": "our DFT code", "energy_above_hull_meV_per_atom": 0, "magnetic_order_without_4f_moments": "ferromagnetic", "kind_of_order_is_decided_in_this_method": false}, "notes_on_the_results": {"notes": ["In 10²¹ V/m², Vzz comes out as −5.03 (asymmetry 0.06) at Nd1, +14.1 (asymmetry 0.59) at Nd2, +12.7 (asymmetry 0.68) at Nd3 and +4.62 (asymmetry 0.48) at Nd4. That isn't given as a value, since the 4f electrons are frozen as a round shell, which leaves out their own gradient.", "By Löwdin's projections, V's d orbitals hold 3.48 electrons, and dxy + dx²−y² − (dxz + dyz)/2 − dz² is +0.28, with z along the axis of Vzz. These counts move charge from anions to cations, so they compare only between sites with like neighbours, and to about 0.03 electron. A positive imbalance makes Vzz more positive, but uneven p orbitals, which aren't counted, often outweigh it.", "Where the asymmetry is near 1, Vzz's sign and axis say little.", "The remaining notes are on the crystal's structure and ground state.", "The magnetic order is undecided, since the lowest states are too close to rank with confidence.", "Without a U, the gap in r²SCAN of a compound with moments on an open d shell can be several times too narrow."]}, "run_times": {"this_property": ["Our DFT code, r²SCAN single point with electric field gradients (40 atoms, 64 k-points, spin-polarised): 2.5 min on 16 vCPUs (AMD EPYC).", "Our DFT code, r²SCAN single point (40 atoms, 64 k-points, spin-polarised): 4.6 min on 16 vCPUs (AMD EPYC).", "Together these used 1.9 vCPU-hours."]}}